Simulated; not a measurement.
{"subject": "A step of wet etching: the Si–H bond of Si(NH₂)₃–H, attacked in water by peracetic acid, as an oxidant, with 3 further water molecules", "context": "The cluster is a free molecule that stands for one site of hydrogen-rich nitride or polysilazane, with no lattice to hold it. The etchant is met in mixtures of HF, H₂O₂ and acetic acid. Clusters and etchants are crossed systematically, so this needn't be a workable etch, and one step's rate isn't a film's etch rate.", "cluster_smiles": "N[Si:1](N)(N)[H:2]", "etchant_smiles": "[OH:3][O:4]C(C)=O", "numbered_atoms": "1 is the centre, 2 leaves it, and 3 or an atom like it attacks, and parts from 4. Protons on N, O, S and halogens are free to move, so the names are of the starting forms.", "total_charge": 0, "method": {"search": "A learned potential (OrbMol-v2), with a correction for the solvent that we fitted to DFT, searched at random for the complexes, intermediates and saddles, with protons passing directly or by way of the other molecules. It kept only paths on which the named etchant breaks the named bond, though a water may bind the centre too, and which leave the cluster's other bonds whole. So an attack by another of the molecules, on another bond or on a capping group may be faster. Most of that search ran on a quicker network that we taught to copy the potential, which then refined the lowest. All structures are closed shells, so no path by way of radicals, or of the solid's own electrons and holes, was searched.", "structures_and_vibrations": "B3LYP-D4 in PySCF, in a C-PCM continuum of water with SMD's radii (but at least 2 Å for metals), then converged the lowest candidates, followed each saddle downhill to both its ends by relaxations in short steps, and gave the vibrations, by differences of its forces. Its basis is def2-SVP on H to F, and def2-TZVP on heavier atoms without the main groups' f functions, with diffuse functions on N, chalcogens and halogens. Every structure, vibration and energy here is from DFT or beyond. ", "energies": "Final energies are single points by PySCF, in the def2-TZVPD basis with density fitting, in SMD's continuum of water at 25 °C, with SMD18's radii for Br and I and at least 2 Å for each metal. Elements past Kr have def2's scalar-relativistic core potentials, and there is no other relativity, no spin–orbit coupling and no counterpoise correction. The second continuum is C-PCM, with 1.2 times the van der Waals radii (1.32 Å for H, and at least 2.4 Å for metals) and no surface tensions. The values in a vacuum are on the same structures. There most ions with two or more negative charges don't bind their last electrons, which only the basis holds in. CCSD(T) is a composite estimate of its basis limit in a vacuum, with ωB97M-V's solvation energy added: Hartree–Fock in quadruple zeta, MP2's correlation extrapolated from triple and quadruple zeta (both by PySCF), and Psi4's DLPNO-CCSD(T) less its local MP2 in triple zeta, with its normal cut-offs, but for a tight one on pairs and looser ones on triples. The bases are jun-cc-pV(n+d)Z for H, B to F and Al to Cl, cc-pwCVnZ for the d block, and aug-cc-pwCVnZ less its highest diffuse shell for the heavier p block, with core potentials from Cu on. The d block's outer cores and the heavier p block's d shells are correlated, and other cores are frozen. On 14 small reactions of ours, the local approximation was 0.014 eV (0.6% of their mean size) from canonical CCSD(T) on average, and at most 0.04 eV (3%), and bound every complex a little too weakly.", "charges_and_bond_orders": "Charges, Wiberg's bond orders (both in intrinsic atomic orbitals) and frontier levels are ωB97M-V's in SMD. Atoms are numbered by their lines in that point's own structure, and angles are in degrees.", "free_energies": "A free energy adds to each method's energy the zero-point and thermal terms of a rigid rotor and harmonic oscillator, with Grimme's free-rotor entropy for soft modes, at 1 mol/L. Each state is the lowest arrangement that was found for it, with no symmetry number or entropy of conformers, so values are for one bond. Changes of conformer and of hydrogen bonds, the moves of protons away from an intermediate's centre or within the reactants' and products' complexes, and a metal's uptake of water are all taken to be fast.", "barriers_and_rates": "The barrier is the largest rise in free energy along the path, from the separate reactants, their complex, or any intermediate that is reached before that rise's top. B3LYP-D4, with estimated thermal terms, judges which minima off the path are so reached. But where such a minimum seemed deep enough to raise the barrier, and its way in lay within about 30 kJ/mol of that top, ωB97M-V at 25 °C settles it for all methods. Every method's barrier is along the path that is lowest by ωB97M-V, which needn't be its own lowest. Rates are Eyring's, with no tunnelling or recrossing. The continuum is that of pure water at 25 °C at every temperature, which is a rough stand-in for a hot or concentrated bath, and its own entropy is counted in the energy. Bringing molecules together costs a gas's entropy here, so a barrier from the separate reactants probably grows too fast with temperature, by roughly 15 kJ/mol in 100 K, and these rates give no reliable activation energy."}, "known_errors": "These calculations missed their check against measurements, in every method. On 31 measured rates of molecules in water, ωB97M-V's barriers are 13 kJ/mol (17%) off on average, which is over a hundredfold in rate. It orders 49 of 53 clearly different pairs of molecules' rates rightly, but its differences are about as far off as the measured ones are large. Against 19 etch rates of Si, Ge and their compounds, each taken as one site's barrier, it's 27 kJ/mol (30%) off, and orders only 16 of 21 clear pairs rightly, so it doesn't predict selectivities. Its 22 activation energies are 30 kJ/mol (51%) too low on average. No molecule tested an oxidation, fluoride's attack on Si, or any bond of Si or Ge but Si–O, and nothing tested HfO₂, ZrO₂, a low-k film or any III–V compound but AlN. For Si–Si and Si–H bonds, ωB97M-V's barriers are 4 kJ/mol (5%) off on average against five etch rates of silicon, in baths with no oxidant. In our oxidations by peroxides, ωB97M-V is on average 14 kJ/mol (about 12% of the barrier) above CCSD(T) at 100 highest saddles whose O–O is over 1.7 Å, by up to 49, but on average level with it at 292 shorter ones. So a barrier with a long O–O is probably too high, and its choice between two mechanisms with unlike O–O lengths is unreliable. The products' complex is the lowest oxidised form that was found, which may lie further steps beyond the last saddle. In our own tests, three new searches in place of the one, with an earlier and less thorough way of following them up, moved 102 barriers by 4 kJ/mol (6%) on average, 13 of them by over 10, and by at most 26. Converging and vibrating the structures again in a triple-zeta basis on every atom moved 21 smaller cases' barriers by 1.2 kJ/mol (1.4%) on average, and by at most 4. The forces leave out the grid's response. Adding it, on a finer grid, moved 34 structures' free energies by 0.3 kJ/mol on average (0.4% of a typical barrier), and by at most 3.", "separate_reactants": {"about": "The zero of every level is the cluster alone at 1 mol/L, and the etchant together with its waters at 1 mol/L, each in the continuum.", "cluster": {"centre": "Si2", "centre's_charge": 1.52, "centre's_neighbours": [{"atoms": "Si2–H7", "group": "H, which leaves", "length_ang": 1.49, "bond_order": 0.83, "charge": -0.24}, {"atoms": "Si2–N1", "group": "NH₂", "length_ang": 1.724, "bond_order": 0.82, "charge": -1.06, "hydrogen_bonds_accepted": 0, "angle_from_the_leaving_atom": 104}, {"atoms": "Si2–N3", "group": "NH₂", "length_ang": 1.716, "bond_order": 0.82, "charge": -1.06, "hydrogen_bonds_accepted": 0, "angle_from_the_leaving_atom": 119}, {"atoms": "Si2–N4", "group": "NH₂", "length_ang": 1.724, "bond_order": 0.82, "charge": -1.06, "hydrogen_bonds_accepted": 0, "angle_from_the_leaving_atom": 104}], "highest_filled_eV": -9.31, "lowest_empty_eV": 1.067}, "etchant_with_its_waters": {"molecules": "C₂H₄O₃ + 3 H₂O", "highest_filled_eV": -11.032}}, "mechanism": "oxidation in several steps", "lowest_path_found": [{"point": "the reactants' complex", "molecules": "C₂H₄O₃ + SiH₇N₃ + 3 H₂O", "free_energy_at_25_C_kJ_per_mol": {"ωB97M-V": 14.5, "PBE0-D3(BJ)": 4.5, "r²SCAN-D4": 6.0, "LC-ωPBE-D3(BJ)": 10.6, "ωB97M-V in C-PCM": 25.9}, "energy_without_thermal_terms_by_ωB97M-V_kJ_per_mol": -45.2, "centre": "Si2", "centre's_charge": 1.54, "centre's_neighbours": [{"atoms": "Si2–H5", "group": "H, which leaves", "length_ang": 1.484, "bond_order": 0.85, "charge": -0.21}, {"atoms": "Si2–N1", "group": "NH₂", "length_ang": 1.728, "bond_order": 0.8, "charge": -1.02, "hydrogen_bonds_accepted": 1, "angle_from_the_leaving_atom": 115}, {"atoms": "Si2–N3", "group": "NH₂", "length_ang": 1.722, "bond_order": 0.82, "charge": -1.01, "hydrogen_bonds_accepted": 1, "angle_from_the_leaving_atom": 105}, {"atoms": "Si2–N4", "group": "NH₂", "length_ang": 1.751, "bond_order": 0.74, "charge": -0.99, "hydrogen_bonds_accepted": 1, "angle_from_the_leaving_atom": 112}]}, {"point": "saddle 1", "what": "Between the two ends of its descents, Si2–O6 forms.", "unstable_mode_per_cm": "106, which isn't imaginary", "that_mode_mostly_changes": ["Si2–O6"], "free_energy_at_25_C_kJ_per_mol": {"ωB97M-V": 22.7, "PBE0-D3(BJ)": 22.8, "r²SCAN-D4": 17.2, "LC-ωPBE-D3(BJ)": 23.7, "ωB97M-V in C-PCM": 28.3}, "energy_without_thermal_terms_by_ωB97M-V_kJ_per_mol": -34.7, "centre": "Si2", "centre's_charge": 1.49, "centre's_neighbours": [{"atoms": "Si2–H5", "group": "H, which leaves", "length_ang": 1.483, "bond_order": 0.82, "charge": -0.21}, {"atoms": "Si2–N1", "group": "NH₂", "length_ang": 1.704, "bond_order": 0.87, "charge": -1.03, "hydrogen_bonds_accepted": 0, "angle_from_the_leaving_atom": 133}, {"atoms": "Si2–N3", "group": "NH₂", "length_ang": 1.754, "bond_order": 0.77, "charge": -1.06, "hydrogen_bonds_accepted": 0, "angle_from_the_leaving_atom": 96}, {"atoms": "Si2–N4", "group": "NH₃", "length_ang": 1.877, "bond_order": 0.51, "charge": -0.79, "hydrogen_bonds_accepted": 0, "angle_from_the_leaving_atom": 108}, {"atoms": "Si2–O6", "group": "O(O)", "length_ang": 2.071, "bond_order": 0.32, "charge": -0.5, "hydrogen_bonds_accepted": 2, "angle_from_the_leaving_atom": 74}]}, {"point": "intermediate 1", "what": "an adduct", "molecules": "SiC₂H₁₁N₃O₃ + 3 H₂O", "free_energy_at_25_C_kJ_per_mol": {"ωB97M-V": -20.9, "PBE0-D3(BJ)": -25.8, "r²SCAN-D4": -31.6, "LC-ωPBE-D3(BJ)": -23.4, "ωB97M-V in C-PCM": -6.5}, "energy_without_thermal_terms_by_ωB97M-V_kJ_per_mol": -97.1, "centre": "Si2", "centre's_charge": 1.5, "centre's_neighbours": [{"atoms": "Si2–H5", "group": "H, which leaves", "length_ang": 1.489, "bond_order": 0.81, "charge": -0.23}, {"atoms": "Si2–N1", "group": "NH₃", "length_ang": 1.997, "bond_order": 0.43, "charge": -0.78, "hydrogen_bonds_accepted": 0, "angle_from_the_leaving_atom": 89}, {"atoms": "Si2–N3", "group": "NH₂", "length_ang": 1.752, "bond_order": 0.75, "charge": -1.01, "hydrogen_bonds_accepted": 1, "angle_from_the_leaving_atom": 120}, {"atoms": "Si2–N4", "group": "NH₂", "length_ang": 1.748, "bond_order": 0.76, "charge": -1.01, "hydrogen_bonds_accepted": 1, "angle_from_the_leaving_atom": 121}, {"atoms": "Si2–O6", "group": "O(O)", "length_ang": 1.819, "bond_order": 0.5, "charge": -0.55, "hydrogen_bonds_accepted": 0, "angle_from_the_leaving_atom": 84}]}, {"point": "saddle 2", "what": "Between the two ends of its descents, H5–O6 forms, Si2–H5 breaks and O6–O7 breaks.", "unstable_mode_per_cm": "619i", "that_mode_mostly_changes": ["H5–O6"], "free_energy_at_25_C_kJ_per_mol": {"ωB97M-V": 33.1, "PBE0-D3(BJ)": 10.9, "r²SCAN-D4": -20.6, "LC-ωPBE-D3(BJ)": 46.0, "ωB97M-V in C-PCM": 49.9}, "energy_without_thermal_terms_by_ωB97M-V_kJ_per_mol": -32.0, "centre": "Si2", "centre's_charge": 1.58, "centre's_neighbours": [{"atoms": "Si2–H5", "group": "H, which leaves", "length_ang": 1.588, "bond_order": 0.55, "charge": -0.16}, {"atoms": "Si2–N1", "group": "NH₃", "length_ang": 1.908, "bond_order": 0.48, "charge": -0.77, "hydrogen_bonds_accepted": 0, "angle_from_the_leaving_atom": 160}, {"atoms": "Si2–N3", "group": "NH₂", "length_ang": 1.739, "bond_order": 0.77, "charge": -1.01, "hydrogen_bonds_accepted": 1, "angle_from_the_leaving_atom": 96}, {"atoms": "Si2–N4", "group": "NH₂", "length_ang": 1.74, "bond_order": 0.77, "charge": -1.01, "hydrogen_bonds_accepted": 1, "angle_from_the_leaving_atom": 96}, {"atoms": "Si2–O6", "group": "O(O)", "length_ang": 1.699, "bond_order": 0.67, "charge": -0.55, "hydrogen_bonds_accepted": 0, "angle_from_the_leaving_atom": 64}], "other_changing_bonds": [{"atoms": "H5–O6", "length_ang": 1.741, "bond_order": 0.21}, {"atoms": "O6–O7", "length_ang": 1.696, "bond_order": 0.65}]}, {"point": "the products' complex", "molecules": "SiH₁₂N₃O₃⁺ + C₂H₃O₂⁻ + H₂O", "free_energy_at_25_C_kJ_per_mol": {"ωB97M-V": -521.8, "PBE0-D3(BJ)": -516.1, "r²SCAN-D4": -519.6, "LC-ωPBE-D3(BJ)": -532.9, "ωB97M-V in C-PCM": -503.7}, "energy_without_thermal_terms_by_ωB97M-V_kJ_per_mol": -610.2, "centre": "Si2", "centre's_charge": 1.78, "centre's_neighbours": [{"atoms": "Si2–H5", "group": "H(N), which leaves", "length_ang": 2.587, "bond_order": 0, "charge": 0.33}, {"atoms": "Si2–N1", "group": "NH₃", "length_ang": 1.964, "bond_order": 0.45, "charge": -0.78, "hydrogen_bonds_accepted": 0}, {"atoms": "Si2–N3", "group": "NH₃", "length_ang": 1.975, "bond_order": 0.44, "charge": -0.77, "hydrogen_bonds_accepted": 0}, {"atoms": "Si2–N4", "group": "NH₃", "length_ang": 1.975, "bond_order": 0.44, "charge": -0.77, "hydrogen_bonds_accepted": 0}, {"atoms": "Si2–O6", "group": "OH", "length_ang": 1.74, "bond_order": 0.61, "charge": -0.96, "hydrogen_bonds_accepted": 0}, {"atoms": "Si2–O11", "group": "OH", "length_ang": 1.739, "bond_order": 0.61, "charge": -0.96, "hydrogen_bonds_accepted": 0}, {"atoms": "Si2–O12", "group": "OH", "length_ang": 1.739, "bond_order": 0.61, "charge": -0.96, "hydrogen_bonds_accepted": 0}]}], "net_reaction": {"about": "That bond's reaction with the neutral reagent, between separate molecules in the continuum with no explicit water, each at 1 mol/L but for water, which is pure. The path's own products may differ from these, as by taking up water. Against eight measured equilibria, ωB97M-V's net reactions are 28 kJ/mol (109%) too favourable for the four in which HF replaces a borate's OH, and 6 (47%) off on average for the rest.", "smiles": "CC(=O)OO + N[SiH](N)N >> CC(=O)O + N[Si](N)(N)O", "free_energy_at_25_C_kJ_per_mol": {"ωB97M-V": -449.9, "PBE0-D3(BJ)": -440.7, "r²SCAN-D4": -437.4, "LC-ωPBE-D3(BJ)": -452.2, "CCSD(T)": -458.5, "ωB97M-V in C-PCM": -444.7}, "energy_without_thermal_terms_by_ωB97M-V_kJ_per_mol": -460.0}, "starts_in_the_search": 7962, "doubts": ["Some of these results are doubtful; see the notes after them."], "series": ["Si–H, with H or NH₂ on the centre, in which what changes is the number of NH₂ groups on the centre", "Si(NH₂)₃–H with each etchant"], "structures_ang": {"the separate cluster": ["N -0.957 -1.226 -0.567", "Si -0.225 0.054 0.326", "N 1.345 -0.525 0.710", "N 0.040 1.616 -0.352", "H -1.967 -1.214 -0.706", "H -0.493 -1.598 -1.395", "H -1.186 0.306 1.435", "H 2.038 0.096 1.121", "H 1.480 -1.484 1.021", "H -0.754 2.248 -0.451", "H 0.678 1.726 -1.140"], "the reactants' complex": ["N 0.284 -1.257 -2.108", "Si 1.577 -0.695 -1.109", "N 1.144 0.860 -0.509", "N 1.694 -1.910 0.146", "H 2.872 -0.494 -1.805", "O -0.474 -2.030 1.704", "O -0.097 -1.139 2.757", "C -0.654 0.087 2.647", "C -0.235 0.963 3.788", "O -1.379 0.417 1.731", "O -2.181 -0.724 -0.758", "O 0.011 2.464 -2.571", "O -2.660 1.671 -2.126", "H 0.269 -2.253 -2.333", "H 0.104 -0.729 -2.964", "H 1.900 1.444 -0.149", "H 0.346 0.914 0.127", "H 0.354 -1.984 1.086", "H 2.449 -1.750 0.817", "H -1.336 -0.965 -1.216", "H -1.135 1.414 4.231", "H 0.329 0.411 4.549", "H 0.388 1.774 3.380", "H 1.799 -2.870 -0.197", "H -1.897 -0.455 0.139", "H 0.344 2.137 -3.420", "H 0.460 1.900 -1.889", "H -1.744 1.970 -2.321", "H -2.533 0.830 -1.629"], "saddle 1": ["N -0.009 1.908 1.498", "Si -0.654 0.331 1.477", "N -1.809 0.487 2.788", "N -1.831 0.056 0.041", "H -0.121 -0.992 1.881", "O 0.813 -0.151 0.098", "O 1.463 0.837 -0.733", "C 0.876 1.075 -1.912", "C 1.675 2.046 -2.730", "O -0.174 0.564 -2.263", "O -2.086 -2.826 -0.196", "O 3.033 -1.091 1.412", "O 0.498 -2.573 -1.108", "H 0.714 2.252 0.876", "H -0.311 2.591 2.185", "H -2.253 -0.364 3.129", "H -2.483 1.252 2.803", "H -1.396 0.272 -0.871", "H -2.692 0.603 0.138", "H 0.670 -1.682 -0.709", "H 1.981 1.541 -3.660", "H 1.024 2.891 -3.001", "H 2.561 2.409 -2.196", "H -2.651 -3.139 -0.918", "H -2.103 -0.948 -0.008", "H 2.219 -0.746 0.970", "H 3.086 -0.596 2.243", "H -1.167 -2.841 -0.562", "H 1.129 -3.167 -0.674"], "intermediate 1": ["N 0.748 0.098 2.809", "Si -0.734 0.307 1.487", "N 0.270 1.368 0.518", "N -0.672 -1.415 1.191", "H -1.582 0.875 2.571", "O -2.204 0.576 0.448", "O -2.052 0.068 -0.897", "C -2.094 1.026 -1.840", "C -2.001 0.422 -3.212", "O -2.200 2.212 -1.597", "O 1.467 0.400 -1.829", "O 1.472 -2.051 -0.538", "O 3.094 -1.135 1.495", "H 0.996 0.997 3.233", "H 1.616 -0.297 2.400", "H -0.229 2.139 0.076", "H 1.129 1.731 0.928", "H 0.670 -1.854 0.018", "H -1.506 -1.833 0.782", "H 2.587 -1.491 0.721", "H -1.855 -0.664 -3.177", "H -2.929 0.656 -3.756", "H -1.165 0.898 -3.746", "H 0.985 0.735 -1.020", "H 0.843 0.510 -2.561", "H 1.516 -1.275 -1.142", "H 0.477 -0.516 3.585", "H 3.685 -0.467 1.117", "H -0.331 -2.022 1.935"], "saddle 2": ["N -1.104 -0.591 -0.849", "Si -0.815 1.292 -0.729", "N -2.030 1.506 0.497", "N -1.094 1.538 -2.428", "H -0.087 2.678 -0.469", "O 0.807 1.203 -0.232", "O 1.517 -0.333 -0.121", "C 2.010 -0.561 1.069", "C 2.700 -1.903 1.162", "O 1.924 0.202 2.031", "O -1.065 -1.949 1.717", "O -0.770 0.542 2.871", "O 1.160 0.289 -3.687", "H -1.041 -1.088 0.063", "H -0.425 -1.040 -1.472", "H -1.225 0.947 2.087", "H -2.287 2.469 0.712", "H -1.864 1.039 -2.877", "H -1.096 2.506 -2.751", "H -0.242 -2.442 1.851", "H 2.776 -2.405 0.190", "H 3.702 -1.754 1.592", "H 2.120 -2.531 1.858", "H -2.032 -0.806 -1.232", "H -0.956 -1.122 2.247", "H -2.879 0.938 0.458", "H 0.181 0.595 2.647", "H 1.725 0.033 -2.943", "H 0.390 0.748 -3.263"], "the products' complex": ["N 0.055 -0.928 1.952", "Si 1.309 -1.550 0.574", "N -0.259 -1.492 -0.624", "N 1.561 0.371 0.189", "H 0.729 0.849 -0.203", "O 2.369 -1.830 -0.777", "O -0.974 1.311 -0.870", "C -1.749 1.695 0.070", "C -2.719 2.819 -0.247", "O -1.738 1.190 1.222", "O 2.545 -1.477 1.796", "O 0.871 -3.211 0.841", "O -1.041 2.488 -3.298", "H -0.323 2.065 -3.790", "H 0.566 -0.599 2.776", "H -1.036 -2.049 -0.256", "H -0.016 -1.898 -1.530", "H 1.839 0.885 1.029", "H 2.322 0.487 -0.485", "H -0.626 -0.539 -0.804", "H -3.358 2.524 -1.094", "H -3.346 3.072 0.617", "H -2.154 3.710 -0.564", "H 1.456 -3.632 1.484", "H 2.445 -2.773 -0.976", "H -0.529 -1.706 2.272", "H -0.591 -0.159 1.668", "H 3.416 -1.680 1.430", "H -1.021 2.058 -2.401"]}, "notes_on_the_results": {"doubts": ["For saddle 1: the surface is so flat that the vibrations don't confirm it as a saddle."]}, "run_times": ["search by a learned potential (OrbMol-v2) plus a model of solvation (29 atoms): 574 s on 32 vCPUs (AMD EPYC).", "convergence of saddles, with the descents to their ends, by B3LYP-D4 in C-PCM water, in PySCF, 2 runs (29 atoms): 954 to 1,398 s each on 8 vCPUs (AMD EPYC).", "relaxation of the lowest candidates by B3LYP-D4 in C-PCM water, in PySCF, 3 runs (29 atoms): 472 to 758 s each on 8 vCPUs (AMD EPYC).", "vibrations by B3LYP-D4 in C-PCM water, in PySCF, 6 runs (18 to 29 atoms): 214 to 1,316 s each on 16 vCPUs (AMD EPYC, Intel Xeon).", "search by a learned potential (OrbMol-v2) plus a model of solvation, 3 runs (11 to 18 atoms): 99 to 634 s each on 16 vCPUs (AMD EPYC).", "relaxation of the lowest candidates by B3LYP-D4 in C-PCM water, in PySCF, 5 runs (8 to 18 atoms): 30 to 246 s each on 4 vCPUs (AMD EPYC).", "vibrations by B3LYP-D4 in C-PCM water, in PySCF, 4 runs (8 to 12 atoms): 50 to 191 s each on 4 vCPUs (AMD EPYC).", "search by a learned potential (OrbMol-v2) plus a model of solvation, 2 runs (8 to 9 atoms): 22 to 279 s each on 4 vCPUs (AMD EPYC).", "def2-TZVPD single points in PySCF, in four functionals in SMD water, and in ωB97M-V also in C-PCM and a vacuum, 10 runs (8 to 29 atoms): 44 to 1,547 s each on 4 vCPUs (AMD EPYC, Intel Xeon)."]}